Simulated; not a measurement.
{"formula": "Ni2Pd3Zn", "space_group": "Cmmm", "property": "relaxed structure and formation energy", "method": {"name": "r²SCAN", "program": "dft", "known_error": "On magnetic metals in our tests, it missed measured formation enthalpies by 0.08 eV per atom and volumes by 2% on average. Its competing phases and elements may have used any of our builds. Put on one zero, their energies agreed within 0.13 meV per atom in nine of ten, but about one magnetic run in fifty ended in another state."}, "notes": ["A learned potential took the relaxation's first steps, and DFT finished it. No distortion of lower symmetry was looked for, except any that an order of spins or orbitals brings, so the crystal may be unstable against one.", "The hull is built from a list of measured and predicted phases of these elements, in the same method. Most of those were relaxed by a learned potential and then loosely by DFT, which in a few left the potential's cell as it was.", "In our tests the cohesive energies of 22 transition metals missed by 0.4 eV per atom on average, and a compound carries its elements' errors in proportion.", "The states at the Fermi level are averaged over about 0.1 eV.", "A label such as Ni1 counts that element's sites, in the structure's order.", "The formation energy is relative to ferromagnetic fcc Ni, fcc Pd (ferromagnetic in r²SCAN, unlike the real metal; the moments lower that metal by about 10 meV per Pd atom) and hcp Zn.", "Our list of phases has no other structure of this formula, so none was compared.", "r²SCAN can give a metal moments that are too large, or that the real one lacks, and can choose the wrong order."], "structure": {"cell": {"a": 4.226, "b": 12.67, "c": 5.972}, "sites": [["Ni", "2a", 0, 0, 0], ["Ni", "2d", 0, 0, 0.5], ["Ni", "4i", 0, 0.3326, 0], ["Pd", "4l", 0, 0.5, 0.2464], ["Pd", "8n", 0, 0.1668, 0.2483], ["Zn", "4j", 0, 0.3366, 0.5]], "relaxed_in": "r²SCAN", "before_relaxation": {"source": "a calculated one from the Alexandria database", "space_group": "Cmmm", "cell": {"a": 4.329, "b": 12.981, "c": 5.86}, "sites": [["Ni", "2a", 0, 0, 0], ["Ni", "2d", 0, 0, 0.5], ["Ni", "4i", 0, 0.3317, 0], ["Pd", "4l", 0, 0.5, 0.2458], ["Pd", "8n", 0, 0.166, 0.2471], ["Zn", "4j", 0, 0.3362, 0.5]]}}, "values": {"formation_energy_eV_per_atom": -0.169, "energy_above_hull_meV_per_atom": 76, "cohesive_energy_eV_per_atom": 4.02, "band_gap_eV": 0.0, "states_at_fermi_level_per_eV_per_atom": 0.53, "unenhanced_sommerfeld_coefficient_mJ_per_K2_per_mol_of_atoms": 1.25, "density_g_per_cm3": 10.43, "volume_Å3_per_atom": 13.33, "magnetic_order": "ferromagnetic", "kind_of_order_is_decided_in_this_method": true, "net_moment_μB_per_formula_unit": 2.27, "dimensions_of_bonding": 3, "is_polar": false, "nearest_neighbours_Å": {"Pd–Zn": 2.56, "Ni–Pd": 2.57}, "neighbours": {"Ni1": "8 Pd at 2.58 Å and 6 Ni at 2.99 Å", "Ni2": "8 Pd (4 at 2.59 and 4 at 2.60 Å), 4 Zn at 2.96 Å and 2 Ni at 2.99 Å", "Ni3": "8 Pd (2 at 2.57 and 6 at 2.58 Å), 4 Ni (2 at 2.97 and 2 at 2.99 Å) and 2 Zn at 2.99 Å", "Pd1": "2 Zn at 2.56 Å, 6 Ni (4 at 2.58 and 2 at 2.60 Å) and 6 Pd (1 at 2.94, 4 at 2.99 and 1 at 3.03 Å)", "Pd2": "5 Ni (1 at 2.57, 3 at 2.58 and 1 at 2.59 Å), 3 Zn (2 at 2.59 and 1 at 2.63 Å) and 6 Pd (1 at 2.97, 4 at 2.99 and 1 at 3.01 Å)", "Zn": "8 Pd (2 at 2.56, 4 at 2.59 and 2 at 2.63 Å), 4 Ni (2 at 2.96 and 2 at 2.99 Å) and 2 Zn at 3.05 Å"}, "lowest_mixture_of_other_formulas": [{"formula": "Pd2Zn", "space_group": "Pnma", "share_of_atoms": 0.5, "formation_energy_eV_per_atom": -0.48, "structure_is_from": "the Materials Project"}, {"formula": "Ni", "share_of_atoms": 0.278}, {"formula": "NiPd3", "space_group": "P4/mmm", "share_of_atoms": 0.222, "formation_energy_eV_per_atom": -0.023, "structure_is_by_analogy": true}], "energy_above_that_mixture_meV_per_atom": 76}, "run_times": {"relaxation_and_ground_state": ["The learned potential PET-OMat, first guess at the structure, which DFT may not use (12 atoms): 9 s on 4 vCPUs (AMD EPYC).", "r²SCAN single point, 2 runs (12 atoms): 29 s (320 k-points, light settings) and 34 s (72 k-points, spin-polarised) on 4 vCPUs (Intel Xeon).", "r²SCAN single point, 23 runs (spin-polarised): from 18 s (12 atoms, 320 k-points, light settings) to 3.4 min (24 atoms, 192 k-points, light settings) on 16 vCPUs, summing to 24 min.", "r²SCAN relaxation, 3 runs (12 atoms, spin-polarised): from 17 s (240 k-points, 7 steps) to 61 s (540 k-points, 6 steps) on 16 vCPUs, summing to 2.1 min.", "r²SCAN single point with band energies (12 atoms, 540 k-points, bands at 244 k-points, spin-polarised): 77 s on 16 vCPUs (Intel Xeon).", "Together these used 7.3 vCPU-hours."]}}